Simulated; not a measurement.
{"formula": "BaIr2GaAs", "space_group": "I4mm", "property": "phonon-limited electrical resistivity", "method": {"name": "Harmonic phonons and their coupling to the electrons by linear response in r²SCAN, without spin–orbit coupling, and then the Boltzmann equation, whose result our own script scales to the converged plasma energy", "program": "dft", "known_error": "In our tests it gave 0.35 to 1.6 times the measured resistivities of 37 compounds, and typically 0.85 times."}, "notes": ["The mesh of phonons stands for a supercell 12 Å wide. The electrons' smearing of 0.4 eV, with which the phonons were calculated, can hide a weak charge-density wave. For the sums over the Fermi surface, the phonons and their coupling were interpolated onto a much denser mesh.", "The resistivity that is given without an axis is the inverse of the conductivity's mean over directions, the mean free path is a mean too, and the plasma energy a root mean square.", "Spin–orbit coupling is left out, which may matter with Ir.", "In our tests on 20 superconductors, λ in r²SCAN was typically 1.5 times the value inferred from experiment."], "caution": "Some of these results are doubtful; see the notes after them.", "structure": {"cell": {"a": 4.199, "c": 12.071}, "sites": [["Ba", "2a", 0, 0, 0], ["Ir", "4b", 0, 0.5, 0.241], ["Ga", "2a", 0, 0, 0.3492], ["As", "2a", 0, 0, 0.6393]], "relaxed_in": "r²SCAN", "starting_structure": "a calculated one from the Open Quantum Materials Database"}, "values": {"resistivity_300K_microohm_cm": 25, "resistivity_by_axis_300K_microohm_cm": {"a": 36, "c": 16}, "resistivity_rise_300K_percent_per_K": 0.35, "resistivity_77K_microohm_cm": 4.9, "resistivity_of_8nm_wire_along_best_of_three_axes_300K_microohm_cm": 32, "current_weighted_mean_free_path_300K_nm": 13, "drude_lifetime_300K_fs": 21, "electronic_thermal_conductivity_by_wiedemann_franz_300K_W_per_m_K": 29, "plasma_energy_eV": 3.0, "plasma_energy_by_axis_eV": {"a": 2.6, "c": 3.7}, "root_mean_square_fermi_speed_1e6_m_per_s": 0.6, "states_of_both_spins_at_fermi_level_per_eV_per_atom": 0.2, "electron_phonon_coupling_lambda": 0.18, "transport_electron_phonon_coupling": 0.2, "phonon_energy_below_which_half_of_the_transport_coupling_lies_meV": 11, "phonon_energy_below_which_half_of_the_resistivity_at_77K_lies_meV": 9.1}, "ground_state": {"method": "r²SCAN", "program": "dft", "energy_above_hull_meV_per_atom": 14, "magnetic_order": "none"}, "notes_on_the_results": {"notes": ["In μΩ cm, the resistivity is 1207 times the transport coupling, λ_tr, over the square of the plasma energy in eV, times 0.97 for how fully 300 K excites the phonons, and times 1.00 for the rest: the current favours the states that scatter least, and the bands change within kT of the Fermi level. The rise with temperature and the value at 77 K are by Ziman's formula, which at 77 K lay 10 to 80% above the full Boltzmann equation in our tests.", "The wire is a square one along c, the best of three directions at right angles, whose walls scatter every electron diffusely. Wires in other directions may differ: in our two tests on cubic metals, they gave up to 7% more in NiAl, and about twice as much in ReO₃.", "The mean free path isn't scaled to the converged plasma energy, and its convergence with the mesh for the Fermi surface wasn't checked. With an eighth of the points on the mesh for the Fermi surface, the resistivity comes out within 1%, and the wire's differs by under 1%. The full mesh's density of states is within 3% of the converged one. The phonons' own mesh wasn't refined. At q = (0.5, 0, 0.5) in the reciprocal axes of the cell that is given, where a distortion would double the primitive cell, the phonons are merely interpolated, so an instability there could be missed."]}, "run_times": {"this_property": ["r²SCAN single point, 2 runs (5 atoms): 7 s (100 k-points) and 18 s (800 k-points) on 4 vCPUs (Intel Xeon).", "r²SCAN relaxation (5 atoms, 400 k-points, 2 steps): 15 s on 4 vCPUs (Intel Xeon).", "r²SCAN DFPT electron–phonon coupling with its ground state, Boltzmann resistivity and Eliashberg equations (5 atoms, 432 k-points, 16-point q-mesh, 8,192-point fine k- and q-mesh): 30 min on 60 vCPUs (Intel Xeon).", "Together these used 31 vCPU-hours."]}}